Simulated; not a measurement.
{"formula": "Ba2LaRhO6", "space_group": "Fm-3m", "property": "magnetic moments under pressure", "method": {"name": "r²SCAN, from cells of slightly less and more volume with the shape and atoms relaxed, at 0 K", "program": "dft", "known_error": "In our tests of r²SCAN on three strongly magnetic metals, the net moment's fall with pressure was within 12% of the measured one in two of them, but three times too small in YFe₂, and in 29 crystals whose d ln m/d ln V was 1 or more, another meta-GGA found no magnetic order in half, and typically differed by a factor of two in the rest."}, "notes": ["The remaining notes are on the crystal's structure and ground state.", "Without a U, r²SCAN can turn an insulating oxide or halide with moments into a metal.", "r²SCAN can give a metal moments that are too large, or that the real one lacks, and can choose the wrong order."], "caution": "The crystal's structure or ground state is in some doubt; see the notes after the results.", "structure": {"cell": {"a": 8.556}, "sites": [["Ba", "8c", 0.25, 0.25, 0.25], ["La", "4a", 0, 0, 0], ["Rh", "4b", 0.5, 0.5, 0.5], ["O", "24e", 0.272, 0, 0]], "relaxed_in": "r²SCAN", "starting_structure": "a calculated one from the Alexandria database"}, "values": {"log_moment_slope_with_log_volume": 0.09, "hydrostatic_bulk_modulus_GPa": 133}, "ground_state": {"method": "r²SCAN", "program": "dft", "energy_above_hull_meV_per_atom": 0, "magnetic_order": "ferromagnetic"}, "notes_on_the_results": {"notes": ["With 2% less and more volume (steps of 0.02 in ln V), and the shape and atoms relaxed, in the same magnetic order, the pressure changes by +2.79 and −2.55 GPa, which is a bulk modulus of 133 GPa.", "The integral of the spin density's size, which is 0.21 μB per atom, changes by −0.17% when squeezed and by +0.18% when stretched, so d ln m/d ln V is 0.09. The net moment doesn't change.", "The remaining notes are on the crystal's structure and ground state.", "The Rh ions lie on a symmetry axis and, by a rough count from the net moment, may have their d level partly filled. Uniform strains that split it led to no clearly lower state, but no run started from a Jahn–Teller distortion that alternates from ion to ion. So r²SCAN could have missed a gap that needs such a distortion, or an order of the orbitals or charges.", "The ground state leaves out spin–orbit coupling, which is strong on Rh, and can change or remove the moments, and with them the order and any gap."]}, "run_times": {"this_property": ["r²SCAN relaxation in a fixed cell, 3 runs (10 atoms, 8×8×8 k-mesh, spin-polarised): from 9 s (1 step) to 11 s (3 steps) on 16 vCPUs (AMD EPYC), summing to 30 s."]}}